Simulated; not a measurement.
{"formula": "PbVOBr4", "space_group": "C2", "property": "refractive index and optical absorption", "method": {"name": "r²SCAN+U+rVV10 by independent particles, moved to HSE06's gap, without excitons, local fields, phonons or spin–orbit coupling", "program": "dft", "known_error": "We have no test on magnets, and in our tests on 54 other crystals with direct gaps over 1.2 eV, it missed the refractive index measured below the gap by 3% on average."}, "notes": ["In a magnet one shift for all transitions is crude, and those within an ion's own shell, which colour many such crystals, are missing. Local fields would lower the index and the absorption most for light polarised perpendicular to its layers. In our tests on four layered semiconductors, that index less the one within the layers was 0.2 to 0.6 too high, so a large birefringence may be half the real one, and a small one many times too small or of the wrong sign. If p, d or f levels of Pb form a band edge, spin–orbit coupling mixes them, which can brighten a weak or forbidden transition, though not one that parity forbids, and can shrink the spread between polarisations.", "The onsets share the error of HSE06's gap. In our tests on seven magnetic oxides of Ti or V, HSE06's gap was 0.9 to 2.2 eV wider than the measured one.", "The remaining notes are on the crystal's structure and ground state.", "In our tests on five chlorides and bromides, the gap in r²SCAN with a U was up to 1.5 eV too narrow.", "r²SCAN+U+rVV10 can choose the wrong magnetic order, or give one to a crystal that really has none.", "A U can give moments to a compound with one d electron that really has none, as it does the metal SrVO₃, and VO₂, whose ions really pair."], "structure": {"cell": {"a": 13.168, "b": 3.8, "c": 7.246, "beta": 106.26}, "sites": [["Pb", "2a", 0, 0, 0], ["V", "2b", 0, 0.4353, 0.5], ["O", "2b", 0, 0.006, 0.5], ["Br", "4c", 0.1396, 0.5098, 0.8194], ["Br", "4c", 0.138, 0.5107, 0.3202]], "relaxed_in": "r²SCAN+U+rVV10 (U = 1 eV on V)", "starting_structure": "a calculated one from the Alexandria database"}, "values": {"refractive_index_at_long_wavelengths": 2.29, "electronic_permittivity": 5.22, "refractive_index_at_589_nm": 2.4, "refractive_index_at_589_nm_by_polarisation": {"perpendicular to the bc plane": 2.33, "along b": 2.42, "along c": 2.46}, "birefringence_at_long_wavelengths": 0.103, "birefringence_at_589_nm": 0.128, "abbe_number": null, "onset_of_direct_absorption_at_1_per_μm_eV": 2.93, "onset_above_band_gap_eV": 0.26, "onset_of_direct_absorption_at_10_per_μm_eV": 3.58, "direct_absorption_at_589_nm_per_μm": 0, "efficiency_of_an_ideal_solar_cell_0.5_μm_thick_by_direct_absorption_percent": 5.4}, "ground_state": {"method": "r²SCAN+U+rVV10", "program": "dft", "energy_above_hull_meV_per_atom": 20, "magnetic_order": "antiferromagnetic"}, "notes_on_the_results": {"notes": ["Every transition is moved up by 1.04 eV, which makes the least direct gap 2.69 eV, as in HSE06. That is also its band gap, to within 0.02 eV.", "The transition across r²SCAN+U+rVV10's least direct gap is forbidden or nearly so: its Kane energy 2|p|²/m is under 0.01 eV. The first transition at that point whose mean Kane energy is 1 eV or more lies 2.54 eV higher.", "Some polarisation reaches 1 per μm at 2.73 eV, and at 3.18 eV all of them do, a spread of 0.45 eV. The first polarisation lies at 14° from a and the last at 32° from c, 27° apart. In between, the strongest absorption falls back to 0.70 per μm, at 2.85 eV.", "Up to 10 eV, the mean ε₂, smoothed by 0.1 eV, has a peak of 12 at 6.1 eV.", "The mean index rises by 0.1069 from 656 to 486 nm, for an Abbe number of 13.1, which doesn't count, since the crystal absorbs at or near those wavelengths.", "Sunlight (AM1.5G) offers 4.3 mA/cm² above the band gap of 2.67 eV, of which a film 500 nm thick on a mirror, with no reflection at its front, absorbs 2.5. With only the radiative loss of a perfect absorber with that gap, a film's efficiency would be 5.4%."]}, "run_times": {"this_property": ["HSE06 single point with band energies (14 atoms, 24 k-points, bands at 6 k-points, spin-polarised): 2.0 min on 16 vCPUs (Intel Xeon).", "r²SCAN+U+rVV10 single point with independent-particle optics (14 atoms, 120 k-points, 60-point k-mesh for the optics, 135 bands, k·p interpolation between the k-points, spin-polarised): 2.2 min on 16 vCPUs (Intel Xeon).", "r²SCAN+U+rVV10 single point with independent-particle optics (14 atoms, 120 k-points, 1 k-point for the optics, 35 empty bands, spin-polarised): 91 s on 16 vCPUs (Intel Xeon).", "Together these used 92 vCPU-minutes."]}}